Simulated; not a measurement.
{"formula": "RbGeIO6", "space_group": "P312", "property": "Seebeck coefficient against doping and temperature", "of": {"carriers": "electrons"}, "method": {"name": "Boltzmann equation at a constant relaxation time, on r²SCAN's bands with spin–orbit coupling", "program": "The DFT code and BoltzTraP2 26.3.1", "known_error": "In our only tests with gaps over 1 eV in r²SCAN, on three oxides and TiCoSb, whose gaps reach 2.2 eV, it fell short of all 14 measured coefficients, typically by a third."}, "notes": ["BoltzTraP2 interpolated the bands from 85 k-points that symmetry leaves distinct, and misses further points near the edges by about 2 meV.", "Each mass is that of one parabolic band with as many electrons and the same conductivity or Seebeck coefficient.", "The values without an axis are for grains of all orientations side by side.", "While one sign of carrier conducts, the coefficient depends on how the relaxation time changes with energy, and not on its length. The second set of values has scattering in proportion to the density of states, which in doped crystals missed measurements by more, nearly always falling short, and sometimes had the wrong sign.", "The highest power factor is sought among the dopings of 10¹⁷ to 10²¹ per cm³ that give the coefficient the carriers' own sign, and leave the Fermi level within 0.5 eV of the gap.", "Doping only moves the Fermi level in the static crystal's bands, which is crude at 10²¹ per cm³. Phonon drag and polarons are left out, and whether the crystal can be so doped or so heated isn't calculated.", "The remaining notes are on the crystal's structure and ground state.", "The gap in r²SCAN is typically 20 to 30% too narrow, by our tests."], "values": {"net_doping_per_cm3": [1e+18, 1e+19, 1e+20, 1e+21], "seebeck_coefficient_microvolt_per_K": {"300 K": [-443, -250, -92, -25], "600 K": [-538, -341, -161, -47], "900 K": [-595, -398, -210, -68]}, "seebeck_coefficient_with_scattering_by_density_of_states_microvolt_per_K": {"300 K": [-388, -199, -55, -10], "600 K": [-478, -282, -105, -14], "900 K": [-530, -333, -146, -22]}, "seebeck_coefficient_by_axis_microvolt_per_K": {"a": {"300 K": [-444, -251, -93, -28], "600 K": [-540, -344, -164, -52], "900 K": [-600, -403, -216, -73]}, "c": {"300 K": [-439, -245, -85, 8], "600 K": [-524, -327, -143, 3], "900 K": [-568, -371, -178, -8]}}, "conductivity_over_relaxation_time_1e18_per_ohm_m_s": {"300 K": [0.042, 0.42, 3.9, 25], "600 K": [0.039, 0.38, 3.6, 24], "900 K": [0.035, 0.35, 3.3, 23]}, "conductivity_over_relaxation_time_by_axis_1e18_per_ohm_m_s": {"a": {"300 K": [0.051, 0.51, 4.8, 34], "600 K": [0.048, 0.47, 4.5, 33], "900 K": [0.044, 0.44, 4.2, 32]}, "c": {"300 K": [0.024, 0.23, 2.0, 6.6], "600 K": [0.02, 0.2, 1.8, 6.3], "900 K": [0.017, 0.16, 1.5, 5.8]}}, "fermi_level_above_the_conduction_band_bottom_eV": {"300 K": [-0.07, 0.0, 0.1, 0.39], "600 K": [-0.19, -0.07, 0.08, 0.38], "900 K": [-0.35, -0.17, 0.04, 0.37]}, "conductivity_mass_in_electron_masses": {"300 K": [0.67, 0.68, 0.73, 1.1], "600 K": [0.73, 0.74, 0.78, 1.2], "900 K": [0.81, 0.82, 0.86, 1.2]}, "seebeck_mass_in_electron_masses": {"300 K": [0.68, 0.68, 0.7, 0.82], "600 K": [0.7, 0.71, 0.73, 0.8], "900 K": [0.73, 0.74, 0.75, 0.77]}, "highest_power_factor_over_relaxation_time_1e10_W_per_m_K2_s": {"300 K": 3.5, "600 K": 9.5, "900 K": 16}, "doping_at_that_power_factor_per_cm3": {"300 K": 5e+19, "600 K": 1e+20, "900 K": 2e+20}, "seebeck_coefficient_at_that_power_factor_microvolt_per_K": {"300 K": -136, "600 K": -136, "900 K": -148}, "gap_of_these_bands_eV": 3.45}, "structure": {"cell": {"a": 5.035, "c": 6.434}, "sites": [["Rb", "1a", 0, 0, 0], ["Ge", "1d", "1/3", "2/3", 0.5], ["I", "1f", "2/3", "1/3", 0.5], ["O", "6l", 0.3835, 0.002, 0.6663]], "relaxed_in": "r²SCAN", "starting_structure": "a calculated one from the Materials Project"}, "ground_state": {"method": "r²SCAN", "program": "dft", "energy_above_hull_meV_per_atom": 19, "magnetic_order": "none"}, "notes_on_the_results": {"notes": ["The bands have a gap of 3.45 eV, against a gap of 3.45 eV without spin–orbit coupling.", "Within 0.3 eV of their bottom, the conduction bands have minima at Γ (one valley)."]}, "run_times": {"this_property": ["r²SCAN+SOC single point with band energies, 3 runs (9 atoms, 81 k-points): from 8 s (bands at 18 k-points) to 12 s (bands at 67 k-points) on 16 vCPUs, summing to 32 s.", "BoltzTraP2, band interpolation and Boltzmann transport (9 atoms, 18 bands, 85 irreducible k-points): 13 s on 4 vCPUs (Intel Xeon).", "BoltzTraP2, band interpolation and search for valleys (9 atoms, 18 bands, 85 irreducible k-points): 3 s on 4 vCPUs (Intel Xeon).", "Together these used 9.6 vCPU-minutes."]}}